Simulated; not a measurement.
{"formula": "BaAgGaF6", "space_group": "P312", "property": "band gap under pressure", "method": {"name": "r²SCAN, from cells of slightly less and more volume with the shape and atoms relaxed, at 0 K", "program": "dft", "known_error": "In our tests of r²SCAN on nine mostly stiff crystals without moments, the gap's dE/d ln V was on average 1.0 eV from the measured one and its dE/dP 7 meV per GPa, though a soft crystal's error per GPa can be many times that."}, "notes": ["The remaining notes are on the crystal's structure and ground state.", "r²SCAN puts Cu's and Ag's filled d levels too high, so such a compound's gap is typically 1 to 2 eV too narrow, and can close."], "caution": "Some of these results are doubtful; see the notes after them.", "structure": {"cell": {"a": 5.794, "c": 5.236}, "sites": [["Ag", "1a", 0, 0, 0], ["Ba", "1d", "1/3", "2/3", 0.5], ["Ga", "1e", "2/3", "1/3", 0], ["F", "6l", 0.4003, 0.0627, 0.7918]], "relaxed_in": "r²SCAN", "starting_structure": "a calculated one from the Alexandria database"}, "values": {"gap_slope_with_pressure_meV_per_GPa": 1.1, "gap_slope_with_log_volume_eV": -0.06, "least_direct_gap_slope_with_log_volume_eV": -0.21, "hydrostatic_bulk_modulus_GPa": 52.2}, "ground_state": {"method": "r²SCAN", "program": "dft", "energy_above_hull_meV_per_atom": 51, "band_gap_eV": 3.26, "magnetic_order": "none"}, "notes_on_the_results": {"notes": ["With 2% less and more volume (steps of 0.02 in ln V), and the shape and atoms relaxed, the pressure changes by +1.07 and −1.02 GPa, which is a bulk modulus of 52.2 GPa. Each 1% of volume changes a by 0.13% and c by 0.73%.", "The r²SCAN gap changes by +1 meV when squeezed and by −2 meV when stretched, so dE/d ln V is −0.06 eV and dE/dP is 1.1 meV per GPa.", "The least direct gap changes by +4 meV when squeezed and by −4 meV when stretched, so its dE/d ln V is −0.21 eV and its dE/dP is 4.1 meV per GPa.", "A slope of under 1 eV in the volume is within the method's error, so even its sign is unsure."]}, "run_times": {"this_property": ["r²SCAN relaxation in a fixed cell, 7 runs (9 atoms, 7×7×7 k-mesh): from 8 s (1 step) to 15 s (3 steps) on 16 vCPUs (AMD EPYC), summing to 75 s.", "r²SCAN single point with band energies, 3 runs (9 atoms, 80 k-points, bands at 39 k-points): 14 to 16 s each on 4 vCPUs (AMD EPYC), summing to 45 s.", "Together these used 23 vCPU-minutes."]}}